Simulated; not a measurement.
{"formula": "HfFe5P3", "space_group": "P2_1/m", "property": "magnetic ground state among collinear orders", "method": {"name": "r²SCAN", "program": "dft", "known_error": "On metals of V to Ni other than oxides and halides in our tests, it told rightly whether a magnet has a net moment or is an antiferromagnet in 82 of 96, made strong magnets' net moments 14% too large on average, and gave moments to 13 of 22 that have no magnetic order. Its competing phases and elements may have used any of our builds. Put on one zero, their energies agreed within 0.13 meV per atom in nine of ten, but about one magnetic run in fifty ended in another state."}, "notes": ["The moments are spins alone, and a site's is that within a sphere whose radius is about 0.4 of its atom's shortest bond.", "A label such as Fe1 counts that element's sites, in the structure's order.", "The values with spin–orbit coupling rest on a further run, with no atom moved and the spins started along c. All the others leave it out.", "Moments that are too large can reverse the polarisation's sign, as they do in iron.", "r²SCAN puts the magnetic metals Cr, Fe and Co too low in energy beside many of their compounds, so one that has been made can seem unstable, most of all where that element is among its competing phases.", "In our tests r²SCAN made most magnetic metals' net moments too large, a few by over half. A weak moment can be several times too large, and even a large one may not be real."], "caution": "Some of these results are doubtful; see the notes after them.", "values": {"magnetic_order": "ferrimagnetic", "kind_of_order_is_decided_in_this_method": false, "net_moment_μB_per_formula_unit": 4.89, "magnetisation_T": 0.53, "site_moments_μB": {"Hf": 0.05, "Fe1": -0.84, "Fe2": 2.16, "Fe3": -0.9, "Fe4": 2.15, "Fe5": 2.38}, "spin_polarisation_at_fermi_level_percent": -20, "with_spin_orbit": {"sizes_of_spin_moments_μB": {"Fe": {"from": 0.83, "to": 2.38}}, "net_spin_moment_μB_per_formula_unit": 4.91}, "without_it_on_the_same_k_points": {"sizes_of_spin_moments_μB": {"Fe": {"from": 0.83, "to": 2.38}}, "net_spin_moment_μB_per_formula_unit": 4.92}, "list_of_orders": [{"order": "the ground state's order (spins opposed in none of the Fe5–Fe5 pairs at 2.43 Å, none of the Fe2–Fe5 pairs at 2.44 Å, none of the Fe2–Fe4 pairs at 2.59 Å and all of the Fe1–Fe4 pairs at 2.72 Å)", "energy_meV_per_magnetic_atom": 0}, {"order": "spins opposed in none of the Fe5–Fe5 pairs at 2.43 Å, none of the Fe2–Fe5 pairs at 2.44 Å, all of the Fe2–Fe4 pairs at 2.59 Å and none of the Fe1–Fe4 pairs at 2.72 Å", "energy_meV_per_magnetic_atom": 74}, {"order": "spins opposed in all of the Fe5–Fe5 pairs at 2.43 Å, none of the Fe2–Fe5 pairs at 2.44 Å, none of the Fe2–Fe4 pairs at 2.59 Å and all of the Fe1–Fe4 pairs at 2.72 Å", "energy_meV_per_magnetic_atom": 99}]}, "structure": {"cell": {"a": 6.482, "b": 3.669, "c": 9.161, "beta": 100.11}, "sites": [["Hf", "2e", 0.1958, 0.25, 0.2905], ["Fe", "2e", 0.0792, 0.25, 0.5929], ["Fe", "2e", 0.3748, 0.25, 0.0119], ["Fe", "2e", 0.4665, 0.25, 0.5924], ["Fe", "2e", 0.687, 0.25, 0.2309], ["Fe", "2e", 0.8761, 0.25, 0.9953], ["P", "2e", 0.0968, 0.25, 0.8272], ["P", "2e", 0.5657, 0.25, 0.8254], ["P", "2e", 0.7456, 0.25, 0.4818]], "relaxed_in": "r²SCAN", "starting_structure": "a guess, made by putting other elements into another crystal's structure, and relaxing or resizing it with learned potentials"}, "ground_state": {"method": "r²SCAN", "program": "dft", "energy_above_hull_meV_per_atom": 5}, "notes_on_the_results": {"notes": ["A like structure relaxes to a lower minimum, which may have another magnetic order, so the kind of order isn't decided.", "By their coarse meshes of k-points, the list's energies can be several meV off.", "The polarisation is averaged over about 0.1 eV, and is negative since it favours the minority spin.", "The crystal lies 5 meV per atom above another structure of this formula, one built by analogy with a form of ZrCr₅P₃, in space group P2_1/m, which starts out like this one and relaxes to a lower minimum.", "Spins are parallel out to 2.66 Å, and opposed in all of the Fe1–Fe4 pairs at 2.72 Å and in all of the Fe3–Fe4 pairs at 2.75 Å.", "This is the lowest state found from 84 collinear starts. The list's distances and energies, per Fe, are from rougher runs with fewer k-points, on one structure close to the final one. With the two compared states relaxed and with the full k-points, this state lies 37 meV per Fe below the state whose large Fe spins are parallel. The list leaves out further states, from +109 up."]}}